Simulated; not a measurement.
{"title": "Solution and diffusion of O in amorphous Ti₃₈B₂₅N₃₇", "host": "amorphous Ti₃₈B₂₅N₃₇", "guest": "O", "method": "Plane-wave PAW DFT in VASP 6.6.1, as means over periodic cells of 100 to 120 atoms that learned potentials quenched. The learned potential PET-MAD-S 1.6 mapped the guest's sites and hops. r²SCAN chose among them, and relaxed the lowest site and the highest saddle. PBEsol and RPBE are single points on those structures, scaled to their own volumes of the host, and may themselves prefer others. The searches, relaxations and vibrations used 400 eV, the k-point (¼, ¼, ¼), Gaussian smearing of 0.15 eV and, for most elements, cheaper PAW files. The final single points used 500 eV, a shifted 2×2×2 mesh and smearing of 0.1 eV, extrapolated to none, with the files B_GW, N_GW_new, O_GW_new, Ti_sv. Atoms were moved without spin. r²SCAN's final run was repeated from starting moments for the glass alone, and for another structure if that or a rough test of its own gained over 0.01 eV. The lower counts, and the other methods have no spin. r²SCAN favours moments, so a few μB in a cell needn't mean that the real glass is magnetic. The potential's own forces on the glass alone were subtracted from it, and we added weak springs against the glass's rearrangements, which it puts too low. Sites and tops were ranked by DFT's single points, less the potential's estimate of their further relaxation, and it also chose the steps of DFT's relaxations. The highest saddle was converged on DFT's forces, has a negative curvature along its mode, and was relaxed to both sides. The energies of the other sites and tops are r²SCAN's single points at structures that the potential relaxed, and so are too high, and can lie over the converged saddle. The chain's neighbours and jumps are all the potential's, and its sample of places is spread evenly over the potential's ranking.", "lab_check": "This sort of case hasn't been checked against measurements. For H in metallic glasses, the same calculation mostly gave barriers that were too high, by 30 to 80%, and too low a D.", "known_errors": "Six cells with H, O or F were repeated in r²SCAN in four ways: on a 3×3×3 mesh, at 600 eV with more exact PAW files, relaxed on the final settings, and in a second program (our DFT code). The activation energy of diffusion moved by at most 0.08 eV or 6%, and the solution energy by at most 0.03 eV or 14% for H, and 0.11 eV or 3% for O and F. The search can err by more. A harder map, from another seed, changed neither energy in three cells with H. In six with O or F it left the solution energy alone, and changed the activation energy by −7 to +3%, or once by −13% through a fall of the glass's own. In three with Cl it moved the solution energy by −0.9 to +0.2 eV (up to 70%), and the activation energy by −8 to +39%. Relaxing four more sites in DFT gave a lower total energy in 2 of 12 cells with O or F, by 8 and 24% of the activation energy, perhaps through falls of the glass's own. No other guest had these tests. They came before a further search, with the guest in each host atom's place, which a cell names if it had it. Between the cells of one glass, the activation energy of diffusion has a standard deviation of about 15%. The solution energy's is 0.06 eV for H in alloys and 0.2 eV in nitrides and carbides (of a typical 0.4 eV), 0.2 to 0.3 eV for N, O and F (about 10%), 0.3 to 0.4 eV for B, C and Cl (35 to 50%), and 0.2, 0.45 and 0.7 eV for He, S and Ar (about 20%). Br's is 0.7 eV, as large as its typical value. A smaller difference between two hosts may be chance.", "the_host": {"cells": "3 periodic cells with no surface, chosen from four or five for a low energy and no strong Bragg peak, though so small a cell can be partly ordered or demixed. Learned potentials quenched them from the melt (NEP89, under 1 GPa, at about 7 and 8 K/ps; PET-MAD-S 1.6 at about 300 K/ps), with springs to keep hot anions from pairing. The learned PET-MAD-S 1.6 annealed each briefly and kept whichever of 400 or more local disturbances, swaps of unlike atoms among them, lowered it, and r²SCAN relaxed it to about zero stress, in our DFT code, which also gave its density and modulus. Such a glass can still settle further, and a deposited film can be more porous, less pure or crystalline.", "atoms_in_a_cell": {"B": 30, "N": 45, "Ti": 45}, "density_g_cm3": 4.27, "rough_bulk_modulus_GPa": 180.0}, "definitions": "The guest is one added, neutral atom in a cell of fixed size. No atom is taken out, so a slow reaction with the film could end lower. Its solution energy is that of the lowest site found, over the glass and one atom's share of triplet O₂ gas, in the same method. The activation energy of permeation is that of the highest saddle on the lowest chain of hops found that repeats without end, in whichever direction is easiest, from the same zero, and can be negative. That of diffusion is the difference of the two. Both are for a dilute guest that has found the lowest site, with no pores, surfaces or other guests, and none of the three includes vibrations. A chain restores the glass once in each period, so any easier way that leaves it changed, as by trading places with its atoms, is missed. Sites at which the potential shows that the glass has had a fall of its own aren't used. Where DFT still finds that the glass's moves at the site or the saddle lower it without the guest, that energy counts from the lower glass. The guest's own damage can hide such a fall, and none is taken out of the total energies of the chain and the other places. Vibrations are the guest's own, harmonic, with the host held, and at the saddle the two highest count. All three can be real there, since the unstable mode also moves the host. A zero-point term is to be added to its energy. D can be off by several orders of magnitude, and by most when cold. It's the chain's mean squared jump times the quantum harmonic rate from the lowest site over the highest saddle, with no tunnelling, no other sites filled and no other saddles. Its mean over the cells is geometric. A partial volume comes from the rise in pressure and the host's rough bulk modulus, and so does the estimated change at a relaxed volume, which isn't included in any value. Neighbours are at most 15% farther than the nearest atom, or 28% once each distance is divided by the sum of the two covalent radii. atoms_near gives the x, y and z from the guest, in Å, of the atoms within 3.4 Å. Charges are Bader's.", "means_over_the_cells": {"solution_energy_eV": {"r²SCAN": -4.69, "PBEsol": -4.56, "RPBE": -3.97}, "activation_energy_of_permeation_eV": {"r²SCAN": -1.33, "PBEsol": -1.29, "RPBE": -0.85}, "activation_energy_of_diffusion_eV": {"r²SCAN": 3.36, "PBEsol": 3.27, "RPBE": 3.12}, "zero-point_terms_eV": {"r²SCAN": {"solution_energy": 0.03, "activation_energy_of_permeation": 0.02, "activation_energy_of_diffusion": -0.01}}, "log10_of_D_in_m²_per_s": {"25 °C": {"r²SCAN": -63.7, "PBEsol": -62.1, "RPBE": -59.6, "spread": 4.1}, "100 °C": {"r²SCAN": -52.3, "PBEsol": -51.0, "RPBE": -49.0, "spread": 3.3}, "400 °C": {"r²SCAN": -32.0, "PBEsol": -31.3, "RPBE": -30.2, "spread": 1.8}}, "log10_of_the_ideal_gas's_pressure_in_bar_that_half_fills_the_lowest_site": {"25 °C": {"r²SCAN": -148.6, "PBEsol": -144.2, "RPBE": -124.2, "spread": 24.4}, "100 °C": {"r²SCAN": -116.9, "PBEsol": -113.3, "RPBE": -97.4, "spread": 19.5}, "400 °C": {"r²SCAN": -60.7, "PBEsol": -58.7, "RPBE": -49.9, "spread": 10.8}}}, "methods_agree_on_the_sign_of": {"solution_energy": true, "activation_energy_of_permeation": true}, "methods'_spread_as_a_%_of_the_activation_energy_of_diffusion": 7, "by_cell": {"cell 1": {"search": "On the potential, 220 starts, 100 shakes of the lower sites and 550 rough paths gave sites at 126 places over 1 Å apart, and 48 saddles. No saddles were found to join 23 of the paths that were refined, which count by their highest points. Of its 203 minima, 2 weren't used, as the glass there had made a move that, on the potential, also lowers it without the guest. In its further search for the lowest site, 1938 starts had the guest in a host atom's place, and that atom in a hole beside it.", "solution_energy_eV": {"r²SCAN": -4.79, "PBEsol": -4.52, "RPBE": -3.95}, "activation_energy_of_permeation_eV": {"r²SCAN": -1.83, "PBEsol": -2.05, "RPBE": -1.39}, "activation_energy_of_diffusion_eV": {"r²SCAN": 2.96, "PBEsol": 2.47, "RPBE": 2.56}, "r²SCAN": {"lowest_site": {"neighbours_Å": "Ti 1.91, Ti 1.94, Ti 2.05, Ti 2.07", "charge_e": -1.29, "cell's_moment_μB": {"with_the_guest": 0.0, "glass_alone": 0.0}, "wavenumbers_per_cm": "293, 576, 623", "partial_volume_Å³": 4.5, "estimated_change_at_a_relaxed_volume_eV": -0.01, "host's_largest_move_Å": "Ti 0.14", "without_the_guest": "the glass relaxes back", "atoms_near": "Ti -1.42 -1.16 -0.49; Ti 0.88 0.07 -1.73; Ti 0.10 -0.52 1.98; Ti 0.23 2.02 0.41; N 1.46 0.99 1.76; N -1.86 -0.92 1.63; N 2.21 1.46 -0.68; N -0.22 -1.69 -2.15; Ti 2.68 -0.26 0.77; N -1.51 1.87 1.44; N -2.68 0.23 -0.88; N 1.55 -1.80 1.55; N -1.32 2.56 -0.98; B -2.25 1.53 -1.43; N 0.27 1.42 -3.03; B 2.82 -1.15 -1.44; Ti -3.13 0.61 1.17"}, "highest_saddle": {"neighbours_Å": "B 1.39, Ti 1.92, Ti 1.99", "charge_e": -1.44, "cell's_moment_μB": {"with_the_guest": 0.0, "glass_alone": 0.0}, "wavenumbers_per_cm": "329, 494, 815", "partial_volume_Å³": 4.3, "estimated_change_at_a_relaxed_volume_eV": -0.01, "host's_largest_move_Å": "N 0.50", "without_the_guest": "the glass relaxes back", "atoms_near": "B -0.51 -0.56 1.17; Ti -0.90 0.98 -1.38; Ti 0.32 -1.81 -0.77; N 1.00 -0.34 -2.01; N -0.21 0.33 2.34; B -1.89 -1.47 0.80; N -1.64 2.02 0.22; B 1.36 0.23 2.41; N 2.40 0.06 1.43; N 0.30 2.50 -1.74; Ti 1.78 -2.01 1.60; Ti 3.11 -0.13 -0.36; Ti -0.13 3.30 -0.03; Ti -1.44 2.09 2.18"}, "total_energies_over_the_lowest_site's_on_the_searches'_settings_eV": {"an_even_sample_of_the_places": [["1 B, 2 Ti", 1.04], ["3 Ti", 1.68], ["1 B, 4 Ti", 2.23], ["2 B, 1 Ti", 2.31], ["2 B, 3 Ti", 2.56], ["2 B, 2 Ti", 3.11], ["1 B, 4 Ti", 3.68], ["4 Ti", 4.45], ["1 N, 5 Ti", 5.01], ["1 N, 3 Ti", 6.36]], "one_period_of_the_chain": [{"from": "2 B, 2 Ti", "site_eV": 2.49, "jump_Å": 1.6, "through": "1 B, 2 Ti", "converged_saddle_eV": 2.9}, {"from": "1 B, 2 Ti", "site_eV": 2.18, "jump_Å": 0.8, "through": "1 B, 3 Ti", "top_eV": 1.94}, {"from": "1 B, 3 Ti", "site_eV": 1.83, "jump_Å": 0.3, "through": "1 B, 3 Ti", "top_eV": 1.94}, {"from": "1 B, 3 Ti", "site_eV": 1.57, "jump_Å": 2.9, "through": "1 B, 4 Ti", "rough_path's_top_eV": 1.95}, {"from": "4 Ti", "site_eV": 0.87, "jump_Å": 0.0, "through": "4 Ti", "top_eV": 0.9}, {"from": "4 Ti", "site_eV": 0.9, "jump_Å": 0.9, "through": "1 B, 3 Ti", "top_eV": 1.44}, {"from": "1 B, 3 Ti", "site_eV": 1.19, "jump_Å": 1.2, "through": "1 B, 3 Ti", "top_eV": 2.11}, {"from": "2 B, 2 Ti", "site_eV": 2.11, "jump_Å": 1.3, "through": "2 B, 2 Ti", "top_eV": 2.29}, {"from": "2 B, 2 Ti", "site_eV": 1.67, "jump_Å": 1.4, "through": "1 B, 3 Ti", "top_eV": 2.16}, {"from": "1 B, 3 Ti", "site_eV": 1.59, "jump_Å": 1.8, "through": "1 B, 3 Ti", "rough_path's_top_eV": 1.76}, {"from": "1 B, 3 Ti", "site_eV": 1.39, "jump_Å": 1.0, "through": "1 B, 3 Ti", "top_eV": 1.63}, {"from": "4 Ti", "site_eV": 1.29, "jump_Å": 0.6, "through": "3 Ti", "top_eV": 1.34}, {"from": "3 Ti", "site_eV": 1.28, "jump_Å": 3.4, "through": "3 Ti", "rough_path's_top_eV": 2.34}, {"from": "3 Ti", "site_eV": 1.44, "jump_Å": 3.2, "through": "1 B, 2 Ti", "rough_path's_top_eV": 1.79}, {"from": "1 B, 3 Ti", "site_eV": 1.61, "jump_Å": 1.4, "saddle": "none on the potential"}, {"from": "4 Ti", "site_eV": 0.06, "jump_Å": 3.8, "through": "2 B, 3 Ti", "converged_saddle_eV": 2.63}, {"from": "1 B, 4 Ti", "site_eV": 2.71, "jump_Å": 0.6, "through": "1 B, 4 Ti", "top_eV": 2.71}, {"from": "1 B, 2 Ti", "site_eV": 2.48, "jump_Å": 0.4, "through": "1 B, 2 Ti", "top_eV": 2.58}]}}}, "cell 2": {"search": "On the potential, 220 starts, 100 shakes of the lower sites and 755 rough paths gave sites at 130 places over 1 Å apart, and 63 saddles. No saddles were found to join 23 of the paths that were refined, which count by their highest points. In its further search for the lowest site, 1947 starts had the guest in a host atom's place, and that atom in a hole beside it.", "solution_energy_eV": {"r²SCAN": -4.79, "PBEsol": -4.79, "RPBE": -4.17}, "activation_energy_of_permeation_eV": {"r²SCAN": -1.12, "PBEsol": -0.77, "RPBE": -0.58}, "activation_energy_of_diffusion_eV": {"r²SCAN": 3.67, "PBEsol": 4.01, "RPBE": 3.59}, "r²SCAN": {"lowest_site": {"neighbours_Å": "Ti 1.93, Ti 2.04, Ti 2.08", "charge_e": -1.28, "cell's_moment_μB": {"with_the_guest": 0.0, "glass_alone": 0.0}, "wavenumbers_per_cm": "346, 355, 432", "partial_volume_Å³": 6.4, "estimated_change_at_a_relaxed_volume_eV": -0.03, "host's_largest_move_Å": "N 3.44", "without_the_guest": "the glass relaxes to another state, at +0.21 eV on the searches' settings", "atoms_near": "Ti 1.20 0.51 1.42; Ti -1.46 -1.24 0.72; Ti 1.28 -1.47 -0.72; N 2.09 -1.35 1.15; N -2.41 0.69 1.19; N -0.42 -2.74 -0.40; Ti -1.81 2.16 0.02; N 0.06 -0.51 2.89; N 1.90 2.29 0.75; B 0.02 -1.22 -2.84; N 2.83 0.00 -1.66; Ti -1.19 1.02 2.94"}, "highest_saddle": {"neighbours_Å": "Ti 1.82, Ti 1.85, Ti 1.91", "charge_e": -1.17, "cell's_moment_μB": {"with_the_guest": 0.0, "glass_alone": 0.0}, "wavenumbers_per_cm": "114i, 565, 756", "partial_volume_Å³": 15.1, "estimated_change_at_a_relaxed_volume_eV": -0.13, "host's_largest_move_Å": "N 0.75", "without_the_guest": "the glass relaxes back", "atoms_near": "Ti -0.72 -1.20 1.17; Ti 0.11 1.77 -0.53; Ti 1.72 -0.43 -0.71; N 0.62 -2.24 -0.21; N -2.36 0.35 0.26; B -0.31 1.66 1.79; B 0.50 0.18 -2.54; B -1.87 1.31 1.24; N 2.11 1.68 -0.40; B 2.03 -0.58 1.99; N 0.90 -1.44 2.37; Ti -2.53 -0.06 -1.65; B -0.44 1.59 -2.76; Ti 1.97 1.92 1.76; B 1.53 -2.71 -1.26"}, "total_energies_over_the_lowest_site's_on_the_searches'_settings_eV": {"an_even_sample_of_the_places": [["4 Ti", 1.37], ["1 B, 3 Ti", 2.41], ["3 Ti", 3.0], ["1 B, 3 Ti", 2.92], ["1 B, 1 N, 4 Ti", 3.25], ["1 B, 3 Ti", 3.84], ["1 B, 3 Ti", 3.94], ["1 N, 2 Ti", 5.14], ["1 N, 4 Ti", 5.7], ["1 N, 3 Ti", 6.0]], "one_period_of_the_chain": [{"from": "1 B, 4 Ti", "site_eV": 3.18, "jump_Å": 2.2, "through": "3 Ti", "converged_saddle_eV": 3.74}, {"from": "1 B, 4 Ti", "site_eV": 1.75, "jump_Å": 0.3, "through": "2 B, 4 Ti", "top_eV": 1.83}, {"from": "1 B, 4 Ti", "site_eV": 1.69, "jump_Å": 2.5, "through": "1 B, 2 Ti", "rough_path's_top_eV": 3.45}, {"from": "2 B, 1 Ti", "site_eV": 2.21, "jump_Å": 0.1, "through": "2 B, 1 Ti", "top_eV": 2.33}, {"from": "2 B, 1 Ti", "site_eV": 2.38, "jump_Å": 1.1, "through": "1 B, 2 Ti", "rough_path's_top_eV": 3.38}, {"from": "1 B, 2 Ti", "site_eV": 2.9, "jump_Å": 1.2, "saddle": "none on the potential"}, {"from": "2 B, 2 Ti", "site_eV": 1.09, "jump_Å": 0.0, "through": "2 B, 2 Ti", "top_eV": 1.05}, {"from": "2 B, 2 Ti", "site_eV": 0.98, "jump_Å": 1.4, "saddle": "none on the potential"}, {"from": "1 B, 2 Ti", "site_eV": 3.13, "jump_Å": 0.9, "through": "1 B, 3 Ti", "top_eV": 3.85}, {"from": "3 Ti", "site_eV": 3.45, "jump_Å": 0.6, "through": "1 B, 3 Ti", "top_eV": 3.51}, {"from": "1 B, 3 Ti", "site_eV": 3.06, "jump_Å": 0.0, "through": "1 B, 3 Ti", "top_eV": 3.02}, {"from": "1 B, 3 Ti", "site_eV": 2.9, "jump_Å": 1.6, "through": "1 B, 2 Ti", "top_eV": 3.63}, {"from": "1 B, 3 Ti", "site_eV": 2.56, "jump_Å": 0.0, "saddle": "none on the potential"}, {"from": "1 B, 3 Ti", "site_eV": 2.69, "jump_Å": 1.4, "through": "1 B, 3 Ti", "top_eV": 3.07}, {"from": "1 B, 4 Ti", "site_eV": 2.34, "jump_Å": 1.9, "through": "1 B, 4 Ti", "top_eV": 3.84}, {"from": "1 B, 4 Ti", "site_eV": 2.93, "jump_Å": 0.9, "saddle": "none on the potential"}, {"from": "1 B, 4 Ti", "site_eV": 2.11, "jump_Å": 1.6, "saddle": "none on the potential"}]}}}, "cell 3": {"search": "On the potential, 220 starts, 100 shakes of the lower sites and 775 rough paths gave sites at 129 places over 1 Å apart, and 86 saddles. No saddles were found to join 30 of the paths that were refined, which count by their highest points. Of its 253 minima, 14 weren't used, as the glass there had made a move that, on the potential, also lowers it without the guest. In its further search for the lowest site, 1981 starts had the guest in a host atom's place, and that atom in a hole beside it.", "solution_energy_eV": {"r²SCAN": -4.48, "PBEsol": -4.36, "RPBE": -3.78}, "activation_energy_of_permeation_eV": {"r²SCAN": -1.03, "PBEsol": -1.05, "RPBE": -0.57}, "activation_energy_of_diffusion_eV": {"r²SCAN": 3.45, "PBEsol": 3.31, "RPBE": 3.2}, "r²SCAN": {"lowest_site": {"neighbours_Å": "Ti 1.98, Ti 2.00, Ti 2.04, Ti 2.15", "charge_e": -1.32, "cell's_moment_μB": {"with_the_guest": 0.0, "glass_alone": 0.0}, "wavenumbers_per_cm": "345, 457, 515", "partial_volume_Å³": 4.5, "estimated_change_at_a_relaxed_volume_eV": -0.02, "host's_largest_move_Å": "N 2.73", "without_the_guest": "the glass relaxes to another state, at +0.72 eV on the searches' settings", "atoms_near": "Ti 0.66 -0.37 -1.83; Ti -1.27 1.46 -0.47; Ti 0.93 0.47 1.75; Ti -1.58 -1.10 0.95; N -2.70 0.11 -0.26; N -0.68 -0.53 2.59; N 1.44 -2.10 -1.09; N -0.50 -2.67 0.68; B 0.15 -2.73 -0.64; N 1.88 2.03 0.70; B -1.01 2.00 1.82; N -1.18 0.52 -2.59; N 0.02 3.04 -1.27; B -1.20 0.78 2.99; N 2.94 -0.63 1.49"}, "highest_saddle": {"neighbours_Å": "B 1.49, B 1.69, B 1.73, Ti 2.04, Ti 2.61", "charge_e": -1.56, "cell's_moment_μB": {"with_the_guest": 1.22, "glass_alone": 0.0}, "wavenumbers_per_cm": "216i, 427, 586", "partial_volume_Å³": 8.1, "estimated_change_at_a_relaxed_volume_eV": -0.04, "host's_largest_move_Å": "B 0.44", "without_the_guest": "the glass relaxes back", "atoms_near": "B -1.16 -0.43 0.85; B -0.11 -0.62 -1.57; B 0.34 0.10 1.69; Ti 1.16 -1.68 0.07; N -2.28 0.37 0.35; N 0.06 0.51 -2.35; Ti -1.52 1.79 -1.14; N 0.62 1.45 2.22; N 2.42 1.50 -0.09; B -0.35 -2.25 -1.74; B 2.90 0.19 -0.08; B 1.60 -1.13 2.16; Ti -1.59 1.59 1.94; Ti 0.99 2.79 0.42; N -1.05 2.88 0.51; N 2.83 -0.99 -0.88; Ti 2.08 0.19 -2.48"}, "total_energies_over_the_lowest_site's_on_the_searches'_settings_eV": {"an_even_sample_of_the_places": [["1 B, 4 Ti", 0.97], ["1 B, 4 Ti", 1.73], ["1 B, 3 Ti", 2.03], ["5 Ti", 2.2], ["1 B, 4 Ti", 2.88], ["1 B, 4 Ti", 2.85], ["4 Ti", 3.76], ["1 N, 3 Ti", 4.8], ["1 N, 5 Ti", 5.25], ["1 B, 1 N, 2 Ti", 6.6]], "one_period_of_the_chain": [{"from": "2 B, 2 Ti", "site_eV": 3.2, "jump_Å": 0.6, "through": "1 B, 2 Ti", "converged_saddle_eV": 3.49}, {"from": "2 B, 2 Ti", "site_eV": 3.4, "jump_Å": 0.7, "through": "2 B, 3 Ti", "rough_path's_top_eV": 3.52}, {"from": "1 B, 3 Ti", "site_eV": 3.57, "jump_Å": 1.2, "through": "1 B, 3 Ti", "rough_path's_top_eV": 3.62}, {"from": "1 B, 3 Ti", "site_eV": 2.99, "jump_Å": 1.8, "through": "1 B, 3 Ti", "rough_path's_top_eV": 3.29}, {"from": "1 B, 3 Ti", "site_eV": 2.59, "jump_Å": 0.6, "through": "1 B, 4 Ti", "top_eV": 2.64}, {"from": "1 B, 3 Ti", "site_eV": 2.6, "jump_Å": 2.4, "through": "1 B, 2 Ti", "top_eV": 3.09}, {"from": "1 B, 4 Ti", "site_eV": 1.73, "jump_Å": 0.5, "through": "1 B, 4 Ti", "top_eV": 1.91}, {"from": "4 Ti", "site_eV": 1.93, "jump_Å": 0.1, "through": "4 Ti", "top_eV": 2.38}, {"from": "4 Ti", "site_eV": 2.41, "jump_Å": 2.6, "through": "1 B, 3 Ti", "top_eV": 3.75}, {"from": "1 B, 3 Ti", "site_eV": 1.93, "jump_Å": 0.1, "through": "1 B, 3 Ti", "top_eV": 1.98}, {"from": "1 B, 3 Ti", "site_eV": 1.91, "jump_Å": 1.4, "through": "2 B, 4 Ti", "rough_path's_top_eV": 2.65}, {"from": "1 B, 2 Ti", "site_eV": 2.41, "jump_Å": 1.8, "through": "1 B, 1 Ti", "rough_path's_top_eV": 2.43}, {"from": "1 B, 3 Ti", "site_eV": 1.9, "jump_Å": 0.4, "through": "1 B, 3 Ti", "top_eV": 2.14}, {"from": "3 Ti", "site_eV": 2.02, "jump_Å": 1.2, "through": "1 B, 3 Ti", "top_eV": 2.56}, {"from": "1 B, 2 Ti", "site_eV": 2.33, "jump_Å": 0.1, "saddle": "none on the potential"}, {"from": "1 B, 2 Ti", "site_eV": 2.65, "jump_Å": 0.7, "through": "1 B, 2 Ti", "top_eV": 3.48}, {"from": "2 B, 2 Ti", "site_eV": 3.34, "jump_Å": 1.2, "through": "2 B, 2 Ti", "top_eV": 3.64}, {"from": "2 B, 2 Ti", "site_eV": 3.48, "jump_Å": 0.2, "through": "2 B, 2 Ti", "top_eV": 3.3}]}}}}, "doubts": ["Some of these results are doubtful; see the notes after them."], "notes_on_the_results": {"doubts": ["In cell 1, the guest at another site set off a fall of the glass's own, of 0.29 eV in r²SCAN on the searches' settings, so this cell isn't fully settled. Counted from that lower glass, the site was less deep. That glass's own saddles weren't calculated, so the activation energies are unsure by about as much as the fall.", "In cell 1, the motion across the highest saddle is chiefly that of the host's atoms, so the guest's own vibrations give a poor prefactor.", "In cell 2, at the lowest site one of the host's N atoms has moved 3.4 Å, to another place. The search can miss lower sites of that sort, and the way to this one wasn't calculated.", "In cell 3, at the lowest site one of the host's N atoms has moved 2.7 Å, to another place. The search can miss lower sites of that sort, and the way to this one wasn't calculated."]}, "run_times": ["r²SCAN relaxation of the glass alone, in VASP, 3 runs (120 atoms): 486 to 566 s each on 16 vCPUs (AMD EPYC, Intel Xeon).", "a map of the guest's sites and hops on the learned potential PET-MAD-S 1.6, 3 runs (121 atoms): 4,612 to 8,763 s each on 32 vCPUs (AMD EPYC, Intel Xeon).", "r²SCAN single points, relaxations and vibrations at the guest's sites, in VASP, 6 runs (121 atoms): 1,179 to 3,469 s each on 32 vCPUs (AMD EPYC, Intel Xeon).", "final r²SCAN single point without spin, in VASP, 10 runs (120 to 121 atoms): 784 to 1,195 s each on 32 vCPUs (AMD EPYC, Intel Xeon).", "final r²SCAN single point with spin, in VASP, 4 runs (120 to 121 atoms): 1,503 to 2,455 s each on 32 vCPUs (AMD EPYC).", "r²SCAN single points with and without spin, in VASP, 7 runs (121 atoms): 529 to 713 s each on 16 vCPUs (AMD EPYC, Intel Xeon).", "final PBEsol single point without spin, in VASP, 10 runs (120 to 121 atoms): 279 to 433 s each on 32 vCPUs (AMD EPYC, Intel Xeon).", "final RPBE single point without spin, in VASP, 10 runs (120 to 121 atoms): 325 to 525 s each on 32 vCPUs (AMD EPYC, Intel Xeon).", "r²SCAN relaxation of the glass with its guest taken out, in VASP, 11 runs (120 atoms): 597 to 1,979 s each on 16 vCPUs (AMD EPYC, Intel Xeon).", "r²SCAN single points, saddles and vibrations along the guest's chains of hops, in VASP, 3 runs (121 atoms): 5,634 to 26,930 s each on 32 vCPUs (AMD EPYC).", "the guest in the host's atoms' places, on the learned potential PET-MAD-S 1.6, 3 runs (121 atoms): 3,768 to 4,335 s each on 32 vCPUs (AMD EPYC).", "r²SCAN single points of the guest's gas or crystal, in VASP (2 atoms): 526 s on 16 vCPUs (AMD EPYC).", "PBEsol single points of the guest's gas or crystal, in VASP (2 atoms): 488 s on 16 vCPUs (AMD EPYC).", "RPBE single points of the guest's gas or crystal, in VASP (2 atoms): 416 s on 16 vCPUs (AMD EPYC)."]}